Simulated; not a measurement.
{"formula": "Sr2Ir4AlSi3", "space_group": "P-4m2", "property": "orbital make-up of the electronic states", "method": {"name": "r²SCAN, with Löwdin's projections of the states", "program": "our DFT code", "known_error": "In our tests on 61 crystals, our DFT code and VASP agreed within 0.05 eV on a centre and 1 point on a share nine times in ten, but another choice of orbitals often changes a share by 10 to 60% of itself, and typically moves a centre by 0.1 eV, or by 0.3 for an early metal's d and 0.7 for a metal's p."}, "notes": ["Our DFT code projects the states on free atoms' orbitals, made orthogonal by Löwdin's method, and our own script averages over energy, so counts and shares are approximate.", "A shell's centre is the mean energy of the middle 80% of its filled states, over all its element's atoms, and its marks are the means around their 10% and 90% points. Its count includes its share of the bonds, so a formally empty shell has one too.", "Energies are from the Fermi level, and states are counted down to −12 eV, or −17 for Al 3p and Si 3p. A shell may have gaps between its marks, so its centre is a mean and needn't be a level. Weight in a distant band can pull a mark far out, and the centre too.", "Densities of states are of both spins, and are converged to about 5%, except beside narrow peaks and in dips. Those at the Fermi level are averaged over about 0.1 eV, so beside a steep edge they take in its tail.", "The rest of the states lies in shells that aren't named, such as most elements' outer s, or in no orbital, as between the atoms. Most metals' empty p shells aren't projected on, so their neighbours' counts and shares take in part of that weight.", "The empty d shell of Sr is projected on for the shares, and not for the counts.", "The d shell of Sr is wide enough to take in part of the neighbours' states, so its weight at the Fermi level can be too high.", "These states are calculated without spin–orbit coupling, which would split Ir 5d."], "values": {"filled_shells": {"Ir 5d": {"electrons_per_atom": 8.3, "centre_eV": -3.23, "lower_mark_eV": -5.5, "upper_mark_eV": -1.6}, "Al 3p": {"electrons_per_atom": 2.0, "centre_eV": -4.08, "lower_mark_eV": -8.7, "upper_mark_eV": -0.7}, "Si 3p": {"electrons_per_atom": 2.9, "centre_eV": -4.17, "lower_mark_eV": -6.4, "upper_mark_eV": -1.0}}, "states_at_the_fermi_level_per_eV_per_atom": 0.37, "mean_states_per_eV_per_atom_in_ranges_from_the_fermi_level": {"−1.5 to 0 eV": 0.37, "−0.3 to 0 eV": 0.36, "0 to 0.3 eV": 0.4, "0 to 1.5 eV": 0.47}, "shares_at_the_fermi_level_percent": {"Ir 5d": 34, "Si 3p": 22, "Sr 4d": 18, "Al 3p": 9, "the rest": 16}, "states_at_the_fermi_level_per_eV_per_atom_of_its_element": {"Sr 4d": 0.33, "Ir 5d": 0.32, "Al 3p": 0.33, "Si 3p": 0.28}}, "structure": {"cell": {"a": 4.166, "c": 10.254}, "sites": [["Sr", "2g", 0, 0.5, 0.2486], ["Ir", "1a", 0, 0, 0], ["Ir", "1b", 0.5, 0.5, 0], ["Ir", "2g", 0, 0.5, 0.6318], ["Al", "1c", 0.5, 0.5, 0.5], ["Si", "1d", 0, 0, 0.5], ["Si", "2g", 0, 0.5, 0.8791]], "relaxed_in": "r²SCAN", "starting_structure": "a calculated one from the Alexandria database"}, "ground_state": {"method": "r²SCAN", "program": "our DFT code", "energy_above_hull_meV_per_atom": 41, "magnetic_order": "none"}, "notes_on_the_results": {"notes": ["Within 1.5 eV of the Fermi level the density of states, per eV and atom and averaged over about 0.1 eV, is highest (0.64) at the lower end of that range. Within 1.5 eV of the Fermi level it is lowest (0.30) at −1.10 eV."]}, "run_times": {"this_property": ["Our DFT code, r²SCAN single point with density of states, 2 runs (10 atoms, 324 k-points, 1,792-point k-mesh for the density of states): 23 to 24 s each on 16 vCPUs (AMD EPYC).", "Of these, the runs added for the analysis of the shells (methods run: r²SCAN) used 6.4 vCPU-minutes.", "Of these, the runs added for the analysis of the Fermi level (methods run: r²SCAN) used 6.1 vCPU-minutes.", "A calculation may also rest on runs that weren't added for it."]}}